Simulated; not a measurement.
{"formula": "Y2Cu3Al9", "space_group": "C2/c", "property": "plasma frequency and Fermi velocity", "method": {"name": "r²SCAN", "program": "The DFT code and BoltzTraP2 26.3.1", "known_error": "In our tests on 28 metals, its plasma frequencies missed the measured ones by 13% in the median and were mostly too high, most of all in the magnets Fe and FeSn, at 1.7 and 2.6 times the measured."}, "notes": ["BoltzTraP2 interpolated the bands from 7246 irreducible k-points. The sums over the Fermi surface are at 300 K, without spin–orbit coupling. The plasma frequency is Drude's, unscreened. All electrons are taken to have one mean free path λ, which isn't calculated. Correlations that make electrons heavier are left out."], "values": {"plasma_frequency_eV": 2.6, "rms_fermi_velocity_1e5_m_per_s": 3.54, "resistivity_times_mean_free_path_1e-16_ohm_m2": 28.1, "lowest_plasma_frequency_eV": 2.39, "highest_plasma_frequency_eV": 2.82, "resistivity_times_mean_free_path_along_best_axis_1e-16_ohm_m2": 24.5, "resistivity_times_mean_free_path_along_worst_axis_1e-16_ohm_m2": 33.0}, "structure": {"cell": {"a": 13.032, "b": 7.475, "c": 10.602, "beta": 115.2}, "sites": [["Y", "8f", 0.169, 0.0835, 0.2497], ["Cu", "4c", 0.25, 0.25, 0], ["Cu", "8f", 0.0857, 0.2433, 0.5016], ["Al", "4e", 0, 0.3721, 0.25], ["Al", "8f", 0.0609, 0.0828, 0.9315], ["Al", "8f", 0.0999, 0.4157, 0.0505], ["Al", "8f", 0.1024, 0.3144, 0.748], ["Al", "8f", 0.2263, 0.4171, 0.4331]], "relaxed_in": "r²SCAN", "starting_structure": "a calculated one from the Alexandria database"}, "ground_state": {"method": "r²SCAN", "program": "dft", "energy_above_hull_meV_per_atom": 90, "magnetic_order": "none"}, "notes_on_the_results": {"notes": ["The plasma frequency is 2.82 eV at 4° from the normal to the ab plane, 2.58 along b and 2.39 at 4° from a, with a root mean square of 2.60. On their own k-mesh, these sums have 0.35 states per eV and atom at the Fermi level.", "The resistivity times λ is 24.5 × 10⁻¹⁶ Ω m² at 2° from the normal to the ab plane, 28.2 along b and 33.0 at 2° from a, with a harmonic mean of 28.1."]}, "run_times": {"this_property": ["r²SCAN single point with band energies, 24 runs (28 atoms, 108 k-points): from 23 s (bands at 58 k-points) to 2.3 min (bands at 725 k-points) on 16 vCPUs, summing to 30 min.", "BoltzTraP2, band interpolation and Boltzmann transport, 5 runs (28 atoms, 10 bands): from 3 s (58 irreducible k-points) to 36 s (2,613 irreducible k-points) on 4 vCPUs (AMD EPYC), summing to 53 s.", "BoltzTraP2, band interpolation and Boltzmann transport (28 atoms, 10 bands, 7,246 irreducible k-points): 3.0 min on 32 vCPUs (AMD EPYC).", "Together these used 9.7 vCPU-hours."]}}